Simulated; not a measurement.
{"formula": "MnPdAsO6", "space_group": "C2/c", "property": "phonon spectrum", "method": {"name": "harmonic phonons by finite displacements in r²SCAN+U", "program": "The DFT code for the forces and phonopy 4.13 for the interpolation, with our own scripts for the force constants and sums", "known_error": "In our tests of r²SCAN on magnetic insulators, mostly with a U, the highest optical frequency at Γ, without any longitudinal shift, was typically 1% from the measured one and at worst 35% (17 crystals), and the entropy, which lacks the spins' part, up to 22% too low (4)."}, "notes": ["The force constants are from frozen waves at 6 distinct wavevectors, on a superlattice that is at least 9 Å across.", "The sums over the modes are given whether or not the crystal survives to each temperature, and leave out anharmonicity, thermal expansion and the spins' part.", "An instability between the calculated wavevectors could be missed, as could a weak one to a uniform strain.", "The Debye temperature is that of a Debye spectrum with the same mean frequency, and can lie far from the usual one, which rests on the sound waves.", "Wavevectors q are in the reciprocal axes of the conventional cell. After ≡ comes the shortest equivalent one.", "The remaining notes are on the crystal's structure and ground state.", "In our tests on oxides, the gap in r²SCAN with a U missed measured ones by 0.5 eV on average, and was about as often too wide as too narrow.", "r²SCAN+U can choose the wrong magnetic order, or give one to a crystal that really has none.", "With a U, an order of the d orbitals can distort a crystal far more than it really does."], "caution": "Some of these results are doubtful; see the notes after them.", "structure": {"cell": {"a": 4.851, "b": 8.623, "c": 8.713, "beta": 92.65}, "sites": [["Mn", "4a", 0, 0, 0], ["Pd", "4e", 0, 0.3437, 0.25], ["As", "4e", 0, 0.6777, 0.25], ["O", "8f", 0.1606, 0.4809, 0.871], ["O", "8f", 0.165, 0.1705, 0.8709], ["O", "8f", 0.2004, 0.179, 0.3646]], "relaxed_in": "r²SCAN+U (U = 1.7 eV on Mn)", "starting_structure": "a calculated one from the Alexandria database"}, "values": {"has_imaginary_modes": false, "highest_frequency_cm-1": 697, "optical_frequencies_at_gamma_cm-1": [82, 109, 165, 180, 197, 201, 211, 227, 235, 246, 272, 280, 292, 301, 305, 319, 322, 355, 356, 369, 373, 377, 389, 404, 408, 420, 440, 491, 513, 518, 538, 545, 547, 556, 566, 571, 584, 597, 603, 603, 608, 614, 619, 621, 642, 653, 668, 674, 684, 685, 691], "frequencies_at_zone_boundary_cm-1": {"q = (0, 0, 1/2)": [43, 43, 72, 72, 112, 112, 203, 203, 213, 213, 242, 242, 274, 274, 283, 283, 289, 289, 320, 320, 354, 354, 371, 371, 394, 394, 408, 408, 427, 427, 505, 505, 529, 529, 547, 547, 569, 569, 592, 592, 596, 596, 607, 607, 612, 612, 654, 654, 665, 665, 679, 679, 688, 688], "q = (1, 0, 0) ≡ (0, 1, 0)": [86, 122, 135, 137, 151, 180, 180, 186, 196, 220, 225, 233, 248, 252, 253, 260, 281, 301, 310, 319, 331, 339, 348, 360, 383, 392, 393, 409, 432, 454, 478, 512, 524, 533, 536, 538, 568, 573, 574, 602, 603, 610, 616, 620, 626, 630, 637, 637, 666, 667, 675, 681, 690, 691], "q = (1, 0, 1/2) ≡ (0, 1, 1/2)": [113, 113, 134, 134, 156, 156, 197, 197, 213, 213, 222, 222, 233, 233, 259, 259, 296, 296, 312, 312, 336, 336, 362, 362, 391, 391, 395, 395, 445, 445, 501, 501, 513, 513, 554, 554, 572, 572, 586, 586, 601, 601, 614, 614, 624, 624, 648, 648, 663, 663, 683, 683, 686, 686], "q = (1/2, 1/2, 1/2)": [119, 135, 137, 147, 158, 160, 179, 186, 208, 208, 226, 231, 251, 254, 257, 270, 287, 292, 312, 316, 326, 341, 348, 350, 370, 386, 394, 396, 438, 445, 503, 511, 518, 530, 545, 561, 566, 574, 586, 591, 597, 601, 603, 614, 619, 625, 632, 654, 661, 674, 677, 684, 684, 688], "q = (1/2, 1/2, 0)": [127, 129, 135, 141, 150, 175, 181, 188, 199, 210, 230, 233, 244, 254, 270, 271, 296, 299, 301, 315, 316, 322, 356, 357, 375, 380, 383, 407, 434, 452, 506, 513, 516, 535, 544, 549, 571, 578, 581, 587, 596, 606, 608, 613, 623, 624, 636, 639, 668, 672, 679, 680, 685, 691]}, "dispersion_cm-1": {"(ζ, 0, 0)": {"ζ = 0": [0, 0, 0, 82, 109, 165, 180, 197, 201, 211, 227, 235, 246, 272, 280, 292, 301, 305, 319, 322, 355, 356, 369, 373, 377, 389, 404, 408, 420, 440, 491, 513, 518, 538, 545, 547, 556, 566, 571, 584, 597, 603, 603, 608, 614, 619, 621, 642, 653, 668, 674, 684, 685, 691], "ζ = 1/2*": [116, 138, 148, 154, 168, 168, 179, 183, 200, 202, 211, 233, 249, 257, 272, 277, 282, 283, 305, 322, 323, 333, 352, 352, 379, 379, 393, 403, 436, 446, 505, 513, 520, 537, 542, 547, 559, 571, 572, 588, 603, 605, 609, 610, 624, 629, 641, 643, 664, 670, 681, 682, 688, 690], "ζ = 1": [86, 122, 135, 137, 151, 180, 180, 186, 196, 220, 225, 233, 248, 252, 253, 260, 281, 301, 310, 319, 331, 339, 348, 360, 383, 392, 393, 409, 432, 454, 478, 512, 524, 533, 536, 538, 568, 573, 574, 602, 603, 610, 616, 620, 626, 630, 637, 637, 666, 667, 675, 681, 690, 691]}, "(0, ζ, 0)": {"ζ = 0": [0, 0, 0, 82, 109, 165, 180, 197, 201, 211, 227, 235, 246, 272, 280, 292, 301, 305, 319, 322, 355, 356, 369, 373, 377, 389, 404, 408, 420, 440, 491, 513, 518, 538, 545, 547, 556, 566, 571, 584, 597, 603, 603, 608, 614, 619, 621, 642, 653, 668, 674, 684, 685, 691], "ζ = 1/2*": [29, 83, 119, 123, 145, 159, 182, 198, 198, 212, 226, 231, 240, 259, 259, 274, 299, 301, 321, 326, 341, 353, 354, 372, 383, 389, 393, 398, 437, 442, 491, 511, 528, 530, 537, 552, 554, 569, 573, 595, 599, 607, 608, 615, 618, 620, 627, 647, 659, 671, 674, 678, 689, 689], "ζ = 1": [86, 122, 135, 137, 151, 180, 180, 186, 196, 220, 225, 233, 248, 252, 253, 260, 281, 301, 310, 319, 331, 339, 348, 360, 383, 392, 393, 409, 432, 454, 478, 512, 524, 533, 536, 538, 568, 573, 574, 602, 603, 610, 616, 620, 626, 630, 637, 637, 666, 667, 675, 681, 690, 691]}, "(0, 0, ζ)": {"ζ = 0": [0, 0, 0, 82, 109, 165, 180, 197, 201, 211, 227, 235, 246, 272, 280, 292, 301, 305, 319, 322, 355, 356, 369, 373, 377, 389, 404, 408, 420, 440, 491, 513, 518, 538, 545, 547, 556, 566, 571, 584, 597, 603, 603, 608, 614, 619, 621, 642, 653, 668, 674, 684, 685, 691], "ζ = 1/4*": [23, 32, 57, 78, 97, 147, 190, 204, 211, 211, 230, 242, 256, 275, 277, 293, 296, 299, 316, 322, 354, 355, 370, 372, 384, 395, 401, 415, 417, 437, 495, 512, 524, 534, 545, 554, 558, 565, 582, 589, 597, 602, 606, 607, 612, 615, 629, 647, 658, 664, 677, 682, 688, 696], "ζ = 1/2": [43, 43, 72, 72, 112, 112, 203, 203, 213, 213, 242, 242, 274, 274, 283, 283, 289, 289, 320, 320, 354, 354, 371, 371, 394, 394, 408, 408, 427, 427, 505, 505, 529, 529, 547, 547, 569, 569, 592, 592, 596, 596, 607, 607, 612, 612, 654, 654, 665, 665, 679, 679, 688, 688]}}, "density_of_states": {"bin_width_cm-1": 40, "percent_of_modes": [0, 1, 3, 5, 8, 6, 7, 7, 7, 8, 4, 2, 4, 7, 9, 11, 8, 6]}, "mean_frequency_cm-1": 418, "mean_frequency_by_element_cm-1": {"Mn": 240, "Pd": 281, "As": 296, "O": 491}, "debye_temperature_of_the_mean_frequency_K": 802, "widest_gap_cm-1": 24, "branch_groups": [{"branches": 30, "range_cm-1": [0, 454], "kinetic_energy_percent": {"O": 46, "Mn": 19, "As": 18, "Pd": 16}}, {"branches": 24, "range_cm-1": [478, 697], "kinetic_energy_percent": {"O": 92}}], "zero_point_energy_meV_per_atom": 77.8, "vibrational_free_energy_meV_per_atom": {"50 K": 78, "100 K": 77, "200 K": 71, "298 K": 59, "600 K": -12, "1000 K": -160}, "vibrational_entropy_J_per_K_mol_atoms": {"50 K": 0.5, "100 K": 2.7, "200 K": 8.8, "298 K": 15.0, "600 K": 29.3, "1000 K": 41.3}, "isochoric_heat_capacity_J_per_K_mol_atoms": {"50 K": 1.4, "100 K": 5.3, "200 K": 12.9, "298 K": 17.6, "600 K": 22.7, "1000 K": 24.1}, "isochoric_specific_heat_at_298_K_J_per_g_K": 0.478, "mean_on_site_force_constant_N_per_m": {"Mn": 213, "Pd": 681, "As": 482, "O": 251}, "rms_displacement_along_one_axis_at_298_K_Å": null, "rms_displacement_along_one_axis_at_0_K_Å": null, "rms_displacement_by_axis_at_298_K_Å": null}, "ground_state": {"method": "r²SCAN+U", "program": "dft", "energy_above_hull_meV_per_atom": 46, "magnetic_order": "ferromagnetic"}, "notes_on_the_results": {"notes": ["No Born charges could be had, so the LO–TO splitting is left out near Γ, and the top of each band of modes may be too low. So may the highest frequency, and any gap between the bands may be too wide or not be real.", "No mode is imaginary at the wavevectors that were calculated. Between them the interpolation dips to 40i cm⁻¹ in a few modes, which is probably its own error. Calculated directly at q = (1/4, 0, −1/4), where it gave 36i, the lowest mode is 58 cm⁻¹. The interpolation dips at q = (0, 1/4, 0) too, where there is no direct result.", "The zone's boundary is listed only where a wave doubles the cell. The softest mode there has 36% of its kinetic energy on Pd, 31% on O, 22% on As and 11% on Mn, and moves the atoms mostly along b.", "The displacements are unsettled and may be far off, and the sums at 50 to 200 K are less sure than the rest, since they rest on the longest waves, which the interpolation makes too soft.", "The forces are those of its calculated ferromagnetic order at 0 K.", "Its d or f orbitals are ordered, and how its modes split depends on which of their states the search found.", "The dispersion's lines are in the reciprocal axes of the conventional cell, and run from Γ up to the wave that doubles the primitive cell. A point with * is interpolated, which is least sure for the lowest branches, and can make a real mode imaginary. On a superlattice under 10 Å across, a low mode with * can be off by half or more, as one was in our test of HfVGe. Here the interpolation may well make the lowest modes too soft. Without the LO–TO splitting, its longitudinal modes may be too low at ζ = 0, and any interpolated point is less sure.", "The remaining notes are on the crystal's structure and ground state.", "The crystal's relaxation began in space group P-31c with 18 atoms in the primitive cell, and didn't keep that symmetry."]}, "run_times": {"this_property": ["r²SCAN+U single point, 141 runs (spin-polarised): from 36 s (18 atoms, 320 k-points) to 14 min (144 atoms, 40 k-points) on 16 vCPUs, summing to 5.4 h.", "r²SCAN+U single point, 8 runs (144 atoms, 40 k-points, spin-polarised): 6.1 to 7.9 min each on 32 vCPUs (AMD EPYC), summing to 54 min.", "PBEsol+U single point, 4 runs (18 atoms, spin-polarised): from 9 s (32 k-points, light settings) to 16 s (48 k-points) on 4 vCPUs (AMD EPYC), summing to 49 s.", "PBEsol+U single point (18 atoms, 500 k-points, spin-polarised): 30 s on 16 vCPUs (AMD EPYC).", "PBEsol+U search for the lowest filling of the orbitals, 2 runs (18 atoms, 18 k-points, spin-polarised, light settings): 8 to 9 s each on 4 vCPUs (AMD EPYC).", "PBEsol+U relaxation, 2 runs (18 atoms, spin-polarised): 21 s (96 k-points, 8 steps) and 22 s (256 k-points, 2 steps) on 16 vCPUs.", "PBEsol+U single point with band energies, 5 runs (18 atoms, 500 k-points, spin-polarised): from 24 s (bands at 32 k-points) to 66 s (bands at 349 k-points) on 16 vCPUs, summing to 3.0 min.", "phonopy, phonon spectrum and thermal properties from given force constants (18 atoms): 3 s on 4 vCPUs (AMD EPYC).", "phonopy, phonon density of states from given force constants (18 atoms): 3 s on 4 vCPUs (Intel Xeon).", "phonopy, phonon dispersion from given force constants (18 atoms): 3 s on 4 vCPUs (Intel Xeon).", "Together these used 116 vCPU-hours."]}}